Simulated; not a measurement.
{"formula": "Bi2S3", "space_group": "Pnma", "property": "Seebeck coefficient against doping and temperature", "of": {"carriers": "electrons"}, "method": {"name": "Boltzmann equation at a constant relaxation time, on HSE06's bands with spin–orbit coupling, as our own script fitted them to its levels and r²SCAN's", "program": "Our DFT code and BoltzTraP2 26.3.1"}, "notes": ["BoltzTraP2 interpolated the bands from 157 k-points that symmetry leaves distinct, and misses further points near the edges by about 2 meV.", "Each mass is that of one parabolic band with as many electrons and the same conductivity or Seebeck coefficient.", "The values without an axis are for grains of all orientations side by side.", "While one sign of carrier conducts, the coefficient depends on how the relaxation time changes with energy, and not on its length. The second set of values has scattering in proportion to the density of states, which in doped crystals missed measurements by more, nearly always falling short, and sometimes had the wrong sign.", "The highest power factor is sought among the dopings of 10¹⁷ to 10²¹ per cm³ that give the coefficient the carriers' own sign, and leave the Fermi level within 0.5 eV of the gap.", "Doping only moves the Fermi level in the static crystal's bands, which is crude at 10²¹ per cm³. Phonon drag and polarons are left out, and whether the crystal can be so doped or so heated isn't calculated.", "The remaining notes are on the crystal's structure and ground state.", "Without spin–orbit coupling, the gap in r²SCAN+rVV10 of a compound of Pb, Bi or Po can be far wider than the real one, as it is in PbTe and Bi₂Te₃.", "With spin–orbit coupling a gap in r²SCAN+rVV10 is usually too narrow, so it needn't be nearer the real one than the gap without."], "caution": "Some of these results are doubtful; see the notes after them.", "values": {"net_doping_per_cm3": [1e+18, 1e+19, 1e+20, 1e+21], "seebeck_coefficient_microvolt_per_K": {"300 K": [-477, -280, -102, -21], "600 K": [-552, -354, -164, -43], "900 K": [-599, -402, -209, -67]}, "seebeck_coefficient_with_scattering_by_density_of_states_microvolt_per_K": {"300 K": [-445, -251, -77, 14], "600 K": [-513, -315, -121, 16], "900 K": [-550, -352, -156, 3]}, "seebeck_coefficient_by_axis_microvolt_per_K": {"a": {"300 K": [-466, -268, -86, 23], "600 K": [-529, -331, -137, 22], "900 K": [-565, -367, -171, -5]}, "b": {"300 K": [-486, -290, -114, -27], "600 K": [-572, -374, -185, -55], "900 K": [-624, -426, -234, -80]}, "c": {"300 K": [-486, -290, -111, -34], "600 K": [-559, -361, -167, -56], "900 K": [-603, -406, -212, -75]}}, "conductivity_over_relaxation_time_1e18_per_ohm_m_s": {"300 K": [0.043, 0.42, 4.2, 21], "600 K": [0.04, 0.4, 3.8, 20], "900 K": [0.035, 0.34, 3.2, 19]}, "conductivity_over_relaxation_time_by_axis_1e18_per_ohm_m_s": {"a": {"300 K": [0.057, 0.57, 5.0, 9.6], "600 K": [0.047, 0.46, 4.1, 9.7], "900 K": [0.036, 0.35, 3.1, 9.4]}, "b": {"300 K": [0.044, 0.44, 4.7, 38], "600 K": [0.046, 0.47, 4.7, 36], "900 K": [0.045, 0.45, 4.4, 33]}, "c": {"300 K": [0.026, 0.26, 2.8, 14], "600 K": [0.026, 0.26, 2.6, 14], "900 K": [0.023, 0.23, 2.2, 13]}}, "undoped_seebeck_coefficient_microvolt_per_K": {"900 K": -431}, "undoped_seebeck_coefficient_with_scattering_by_density_of_states_microvolt_per_K": {"900 K": -770}, "undoped_seebeck_coefficient_by_axis_microvolt_per_K": {"a": {"900 K": -589}, "b": {"900 K": -450}, "c": {"900 K": -215}}, "undoped_conductivity_over_relaxation_time_1e18_per_ohm_m_s": {"900 K": 0.0011}, "undoped_conductivity_over_relaxation_time_by_axis_1e18_per_ohm_m_s": {"a": {"900 K": 0.001}, "b": {"900 K": 0.0015}, "c": {"900 K": 0.00089}}, "undoped_carriers_of_each_sign_per_cm3": {"900 K": 2.5e+16}, "fermi_level_above_the_conduction_band_bottom_eV": {"300 K": [-0.08, -0.02, 0.08, 0.35], "600 K": [-0.22, -0.09, 0.05, 0.33], "900 K": [-0.37, -0.19, 0.01, 0.31]}, "conductivity_mass_in_electron_masses": {"300 K": [0.66, 0.66, 0.68, 1.4], "600 K": [0.71, 0.71, 0.74, 1.4], "900 K": [0.82, 0.82, 0.87, 1.5]}, "seebeck_mass_in_electron_masses": {"300 K": [0.88, 0.87, 0.8, 0.7], "600 K": [0.79, 0.78, 0.75, 0.71], "900 K": [0.76, 0.76, 0.74, 0.76]}, "highest_power_factor_over_relaxation_time_1e10_W_per_m_K2_s": {"300 K": 4.8, "600 K": 10, "900 K": 15}, "doping_at_that_power_factor_per_cm3": {"300 K": 5e+19, "600 K": 1e+20, "900 K": 2e+20}, "seebeck_coefficient_at_that_power_factor_microvolt_per_K": {"300 K": -148, "600 K": -164, "900 K": -170}, "gap_of_these_bands_eV": 1.46}, "structure": {"cell": {"a": 11.361, "b": 3.987, "c": 11.076}, "sites": [["Bi", "4c", 0.0133, 0.25, 0.1743], ["Bi", "4c", 0.3393, 0.25, 0.9672], ["S", "4c", 0.0491, 0.25, 0.6286], ["S", "4c", 0.2141, 0.25, 0.3067], ["S", "4c", 0.3784, 0.25, 0.5572]], "relaxed_in": "r²SCAN+rVV10", "starting_structure": "a measured one from the Crystallography Open Database"}, "ground_state": {"method": "r²SCAN+rVV10", "program": "our DFT code", "energy_above_hull_meV_per_atom": 0, "magnetic_order": "none"}, "notes_on_the_results": {"notes": ["The bands are r²SCAN's, corrected by a fit to HSE06's own levels at 38 k-points. Near the edges the fit misses a point that is left out of it by about 7 meV, on average.", "The bands have a gap of 1.46 eV, against a gap of 1.15 eV in r²SCAN with spin–orbit coupling.", "Within 0.3 eV of their bottom, the conduction bands have minima at a point near k = (0, 0, 0.14) (2 valleys). Here k is in the reciprocal axes of the conventional cell. Near the valence band's top the fit misses one of HSE06's own levels by 27 meV. Valleys with a barrier of under 15 meV between them count as one.", "The undoped values hang on the gap, and the coefficient above all on the assumption that electrons and holes have the same relaxation time. At 900 K they hold only for a perfect crystal, since a real one's defects can outnumber so few carriers. At 300 and 600 K the gap is too wide for the sums to give them.", "The remaining notes are on the crystal's structure and ground state.", "Only estimates put some other structures of this formula higher, so one may still be lower. They rest partly on a stored DFT result in ABINIT's r²SCAN, shifted by a fit to the scale of our DFT code's r²SCAN+rVV10, and partly on a structure that a learned potential relaxed, and DFT didn't."], "on_the_method": {"known_error": "In our only tests with gaps over 1 eV in r²SCAN, on three oxides and TiCoSb, whose gaps reach 2.2 eV, it fell short of all 14 measured coefficients, typically by a third."}}, "run_times": {"this_property": ["Our DFT code, r²SCAN single point, 2 runs (20 atoms): 8 s (20 k-points) and 15 s (90 k-points) on 4 vCPUs (AMD EPYC).", "Our DFT code, r²SCAN single point with band energies, 3 runs (20 atoms, 20 k-points): from 5 s (bands at 22 k-points) to 7 s (bands at 44 k-points) on 16 vCPUs (AMD EPYC), summing to 19 s.", "Our DFT code, r²SCAN single point with band energies, 2 runs (20 atoms, 20 k-points, bands at 10 k-points): 9 s each on 4 vCPUs (AMD EPYC).", "Our DFT code, r²SCAN+SOC single point with band energies, 5 runs (20 atoms, 20 k-points): from 17 s (bands at 8 k-points) to 74 s (bands at 71 k-points) on 16 vCPUs (AMD EPYC), summing to 3.5 min.", "Gaussian-process model of a hybrid's correction to the bands, 3 runs: 2 s each on 4 vCPUs (AMD EPYC), summing to 6 s.", "Our DFT code, HSE06+SOC single point with band energies, 5 runs (20 atoms, 12 k-points, bands at 6 k-points, light settings): 2.3 to 2.7 min each on 32 vCPUs (AMD EPYC), summing to 12 min.", "BoltzTraP2, band interpolation and Boltzmann transport (20 atoms, 20 bands, 157 irreducible k-points): 4 s on 4 vCPUs (AMD EPYC).", "BoltzTraP2, band interpolation and search for valleys (20 atoms, 20 bands, 157 irreducible k-points): 3 s on 4 vCPUs (AMD EPYC).", "Together these used 7.5 vCPU-hours."]}}